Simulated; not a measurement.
{"formula": "SrAg8Al4", "space_group": "I4/mmm", "property": "Bader charges", "method": {"name": "r²SCAN, with Bader's analysis of the density", "program": "our DFT code", "known_error": "In our tests on over 100 crystals, our DFT code's and VASP's mean charges of an element differed by 0.01 e in the median, and by about 0.3 e at most, in perchlorates, where our DFT code's match a calculation with all the electrons."}, "notes": ["Sites are numbered by element in the order of the structure's list, and are given only where an element's atoms differ by 0.05 e or more.", "A Bader charge is not an oxidation state: in a salt it's usually smaller, and in an alloy it also counts how the atoms share the space.", "Our own script averages the atoms' charges, and gives any maximum of the density on a bond between two like atoms of a non-metal or metalloid to those atoms.", "Electrons between the atoms, as in an electride, count as an atom's unless the density has a maximum there."], "values": {"mean_charges_e": {"Sr": 1.38, "Ag": -0.58, "Al": 0.81}, "charges_of_unlike_sites_e": {"Ag1": -0.41, "Ag2": -0.75}, "mean_basin_volumes_Å3": {"Sr": 17.9, "Ag": 21.0, "Al": 12.7}}, "structure": {"cell": {"a": 9.383, "c": 5.37}, "sites": [["Sr", "2a", 0, 0, 0], ["Ag", "8i", 0.3464, 0, 0], ["Ag", "8j", 0.2787, 0.5, 0], ["Al", "8f", 0.25, 0.25, 0.25]], "relaxed_in": "r²SCAN", "starting_structure": "a calculated one from the Open Quantum Materials Database"}, "ground_state": {"method": "r²SCAN", "program": "our DFT code", "energy_above_hull_meV_per_atom": 0, "magnetic_order": "none"}, "run_times": {"this_property": ["Our DFT code, r²SCAN single point with Bader charges (13 atoms, 360 k-points): 38 s on 4 vCPUs (AMD EPYC)."]}}